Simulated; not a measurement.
{"formula": "La2Ir3PtSn4", "space_group": "P-4m2", "property": "Mössbauer parameters", "of": {"nucleus": "119Sn"}, "method": {"name": "r²SCAN", "program": "dft", "known_error": "In our tests its isomer shifts missed 27 measured ones by 0.12 mm/s on average, and its splittings were typically a quarter off, and too large for tin(II)."}, "notes": ["The parameters are for atoms at rest. Velocities are for the γ ray of 23.87 keV. The splitting has the sign of eQVzz, for the excited level's tabulated quadrupole moment Q of −132 mb (Stone, IAEA, INDC(NDS)-0833, 2021). A site's number counts its element's sites in the structure's order.", "The hyperfine field rests on the calculated magnetic order, leaves out its orbital and dipolar parts, and isn't given as a value. At Sb in Pd₂MnSb it was 15% too large (Phys. Rev. C 13, OSTI 7362589).", "The isomer shift is against CaSnO₃ or SnO₂, from the density at the nucleus by a straight line that is fitted to the measured shifts of 27 sites. How well it ranks similar crystals hasn't been tested.", "Spin–orbit coupling is left out, which can move the gradients at and beside Ir, Pt and Sn. In our tests it moved some heavy elements' by next to nothing, and Bi's in Bi₂Se₃ by over half.", "The gradients are those of the magnetic state, whose order, uneven filling of the orbitals or slight distortion can give a site a gradient or an asymmetry that the structure's symmetry forbids."], "caution": "The crystal's structure or ground state is in some doubt; see the notes after the results.", "values": {"sites": {"Sn1": {"isomer_shift_mm_per_s": 1.54, "quadrupole_splitting_mm_per_s": 0.65, "Vzz_1e21_V_per_m2": -7.79, "asymmetry": 0, "Vzz_axis": "along c", "contact_hyperfine_field_T": null}, "Sn2": {"isomer_shift_mm_per_s": 1.54, "quadrupole_splitting_mm_per_s": 0.66, "Vzz_1e21_V_per_m2": -7.9, "asymmetry": 0, "Vzz_axis": "along c", "contact_hyperfine_field_T": null}, "Sn3": {"isomer_shift_mm_per_s": 1.54, "quadrupole_splitting_mm_per_s": 0.72, "Vzz_1e21_V_per_m2": -7.93, "asymmetry": 0.78, "Vzz_axis": "along c (towards a neighbouring Ir)", "contact_hyperfine_field_T": null}}, "mean_isomer_shift_mm_per_s": 1.54}, "structure": {"cell": {"a": 4.509, "c": 10.89}, "sites": [["La", "2g", 0, 0.5, 0.254], ["Ir", "1a", 0, 0, 0], ["Ir", "2g", 0, 0.5, 0.6316], ["Pt", "1b", 0.5, 0.5, 0], ["Sn", "1c", 0.5, 0.5, 0.5], ["Sn", "1d", 0, 0, 0.5], ["Sn", "2g", 0, 0.5, 0.8687]], "relaxed_in": "r²SCAN", "starting_structure": "a calculated one from the Alexandria database"}, "ground_state": {"method": "r²SCAN", "program": "dft", "energy_above_hull_meV_per_atom": 30, "magnetic_order": "antiferromagnetic", "kind_of_order_is_decided_in_this_method": false}, "notes_on_the_results": {"notes": ["At Sn1 the calculation gives a contact hyperfine field of zero.", "At Sn2 the calculation gives a contact hyperfine field of zero.", "At Sn3 the calculation gives a contact hyperfine field of zero.", "By Löwdin's projections, Sn1's valence shell holds 1.32 s and 2.75 p electrons, of which the p orbital along the axis of Vzz holds 1.01 electrons, and the two across it 0.87 each on average; Sn2's valence shell holds 1.33 s and 2.74 p electrons, of which the p orbital along the axis of Vzz holds 1.00 electrons, and the two across it 0.87 each on average; Sn3's valence shell holds 1.37 s and 2.85 p electrons, of which the p orbital along the axis of Vzz holds 0.96 electrons, and the two across it 0.94 each on average. These counts move charge from anions to cations, so they compare only between sites with like neighbours, and to about 0.03 electron. In our tests an imbalance of under 0.2 electron followed the gradient poorly. In a few test crystals an s electron was worth about +3.6 mm/s of shift, and a p electron −0.4.", "The remaining notes are on the crystal's structure and ground state.", "The magnetic order is undecided, since the lowest states are too close to rank with confidence. DFT often gives a metal weak moments that the real one lacks, so this one's may not be real."]}, "run_times": {"this_property": ["r²SCAN single point with electric field gradients, 2 runs (20 atoms, spin-polarised): 66 s (243 k-points) and 1.8 min (392 k-points) on 16 vCPUs (AMD EPYC).", "r²SCAN single point (20 atoms, 256 k-points, spin-polarised): 83 s on 16 vCPUs (AMD EPYC).", "Together these used 69 vCPU-minutes."]}}